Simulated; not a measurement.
{"formula": "CuTi4N2S", "space_group": "P-6m2", "property": "electric field gradients and quadrupole couplings", "method": {"name": "r²SCAN", "program": "dft", "known_error": "In our tests on 74 crystals, 83 quadrupole couplings of various elements lay typically 10% from the measured ones, and within 25% four times in five, though small ones can be far off."}, "notes": ["The gradients are for atoms at rest. Vzz is the tensor's principal value of largest size. A coupling is the size of eQVzz/h, for the isotope's tabulated quadrupole moment Q (Stone, IAEA, INDC(NDS)-0833, 2021). A site's number counts its element's sites in the structure's order."], "caution": "Some of these results are doubtful; see the notes after them.", "structure": {"cell": {"a": 3.075, "c": 11.948}, "sites": [["Cu", "1a", 0, 0, 0], ["Ti", "2g", 0, 0, 0.3573], ["Ti", "2h", "1/3", "2/3", 0.1693], ["N", "2i", "2/3", "1/3", 0.2603], ["S", "1d", "1/3", "2/3", 0.5]], "relaxed_in": "r²SCAN", "starting_structure": "a calculated one from the Open Quantum Materials Database"}, "values": {"sites": {"Cu": {"Vzz_1e21_V_per_m2": -5.78, "asymmetry": 0.0, "Vzz_axis": "along c", "isotope": "63Cu", "quadrupole_coupling_size_MHz": 30.8, "highest_NQR_line_MHz": 15.4}, "Ti1": {"Vzz_1e21_V_per_m2": 0.08, "asymmetry": 0.0, "isotope": "49Ti", "quadrupole_coupling_size_MHz": 0.485, "highest_NQR_line_MHz": 0.104}, "Ti2": {"Vzz_1e21_V_per_m2": 1.69, "asymmetry": 0.0, "isotope": "49Ti", "quadrupole_coupling_size_MHz": 10.1, "highest_NQR_line_MHz": 2.16}, "N": {"Vzz_1e21_V_per_m2": 0.02}, "S": {"Vzz_1e21_V_per_m2": 3.64, "asymmetry": 0.0, "isotope": "33S", "quadrupole_coupling_size_MHz": 6.11, "highest_NQR_line_MHz": 3.06}}}, "ground_state": {"method": "r²SCAN", "program": "dft", "energy_above_hull_meV_per_atom": 110, "magnetic_order": "none"}, "notes_on_the_results": {"notes": ["By Löwdin's projections, Cu's d orbitals hold 9.67 electrons, and dxy + dx²−y² − (dxz + dyz)/2 − dz² is +0.05, with z along the axis of Vzz. These counts move charge from anions to cations, so they compare only between sites with like neighbours, and to about 0.03 electron. A positive imbalance makes Vzz more positive, but uneven p orbitals, which aren't counted, often outweigh it.", "At Ti1, Ti2, N and S, a coarser mesh of k-points may change the gradient by up to a quarter, or by 0.04 × 10²¹ V/m² where it is small.", "At N the asymmetry comes out as 0.00, and 14N's coupling and highest NQR line as 0.0096 and 0.0072 MHz. Only Vzz is given as a value, and it shows only that the gradient is near zero, since in a metal so small a one may be mostly the k-mesh's noise."]}, "run_times": {"this_property": ["r²SCAN single point with electric field gradients (8 atoms, 5,103 k-points): 25 s on 16 vCPUs (Intel Xeon).", "r²SCAN single point with electric field gradients (8 atoms, 2,646 k-points): 53 s on 4 vCPUs (Intel Xeon).", "r²SCAN single point (8 atoms, 1,280 k-points): 38 s on 4 vCPUs (Intel Xeon).", "Together these used 13 vCPU-minutes."]}}